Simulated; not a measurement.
{"formula": "La2PtAu2", "space_group": "C2/m", "property": "orbital make-up of the electronic states", "method": {"name": "r²SCAN, with Löwdin's projections of the states", "program": "our DFT code", "known_error": "In our tests on 61 crystals, our DFT code and VASP agreed within 0.05 eV on a centre and 1 point on a share nine times in ten, but another choice of orbitals often changes a share by 10 to 60% of itself, and typically moves a centre by 0.1 eV, or by 0.3 for an early metal's d and 0.7 for a metal's p."}, "notes": ["Our DFT code projects the states on free atoms' orbitals, made orthogonal by Löwdin's method, and our own script averages over energy, so counts and shares are approximate.", "A shell's centre is the mean energy of the middle 80% of its filled states, over all its element's atoms, and its marks are the means around their 10% and 90% points. Its count includes its share of the bonds, so a formally empty shell has one too.", "Energies are from the Fermi level, and states are counted down to −12 eV, or −17 for La 5d. A shell may have gaps between its marks, so its centre is a mean and needn't be a level. Weight in a distant band can pull a mark far out, and the centre too.", "Densities of states are of both spins, and are converged to about 5%, except beside narrow peaks and in dips. Those at the Fermi level are averaged over about 0.1 eV, so beside a steep edge they take in its tail.", "The rest of the states lies in shells that aren't named, such as most elements' outer s, or in no orbital, as between the atoms. Most metals' empty p shells aren't projected on, so their neighbours' counts and shares take in part of that weight.", "The d shell of La is wide enough to take in part of the neighbours' states, so its weight in the filled states and at the Fermi level can be too high.", "The f shell of La is empty in the free atom, so its count is mixed in from other states, and its weight in the filled states and at the Fermi level depends much on the projection.", "These states are calculated without spin–orbit coupling, which would split Au 5d and Pt 5d."], "structure": {"cell": {"a": 11.166, "b": 4.144, "c": 11.896, "beta": 113.01}, "sites": [["La", "4i", 0.0368, 0, 0.3498], ["La", "4i", 0.1873, 0, 0.1151], ["Pt", "4i", 0.294, 0, 0.6979], ["Au", "4i", 0.3647, 0, 0.4312], ["Au", "4i", 0.4589, 0, 0.108]], "relaxed_in": "r²SCAN", "starting_structure": "a calculated one from the Alexandria database"}, "values": {"filled_shells": {"La 5d": {"electrons_per_atom": 2.1, "centre_eV": -2.71, "lower_mark_eV": -5.6, "upper_mark_eV": -0.3}, "La 4f": {"electrons_per_atom": 0.2, "centre_eV": -2.57, "lower_mark_eV": -5.2, "upper_mark_eV": -0.3}, "Pt 5d": {"electrons_per_atom": 9.0, "centre_eV": -3.27, "lower_mark_eV": -5.2, "upper_mark_eV": -2.2}, "Au 5d": {"electrons_per_atom": 9.6, "centre_eV": -4.87, "lower_mark_eV": -5.7, "upper_mark_eV": -3.4}}, "states_at_the_fermi_level_per_eV_per_atom": 0.54, "mean_states_per_eV_per_atom_in_ranges_from_the_fermi_level": {"−1.5 to 0 eV": 0.4, "−0.3 to 0 eV": 0.52, "0 to 0.3 eV": 0.58, "0 to 1.5 eV": 0.83}, "shares_at_the_fermi_level_percent": {"La 5d": 60, "La 4f": 6, "Pt 5d": 4, "Au 5d": 4, "the rest": 27}, "states_at_the_fermi_level_per_eV_per_atom_of_its_element": {"La 5d": 0.8, "La 4f": 0.08, "Pt 5d": 0.11, "Au 5d": 0.048}}, "ground_state": {"method": "r²SCAN", "program": "our DFT code", "energy_above_hull_meV_per_atom": 28, "magnetic_order": "none"}, "notes_on_the_results": {"notes": ["Within 1.5 eV of the Fermi level the density of states, per eV and atom and averaged over about 0.1 eV, is highest (1.31) at the upper end of that range. Within 1.5 eV of the Fermi level it is lowest (0.26) at −1.45 eV."]}, "run_times": {"this_property": ["Our DFT code, r²SCAN single point with density of states (10 atoms, 9×9×9 k-mesh, 17×17×17 k-mesh for the density of states): 9.9 min on 16 vCPUs (Intel Xeon)."]}}